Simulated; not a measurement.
{"formula": "Ba2TiS4", "space_group": "Pnma", "property": "band gap under pressure", "method": {"name": "r²SCAN+rVV10, from cells of slightly less and more volume with the shape and atoms relaxed, at 0 K", "program": "dft", "known_error": "In our tests of r²SCAN on nine mostly stiff crystals without moments, the gap's dE/d ln V was on average 1.0 eV from the measured one and its dE/dP 7 meV per GPa, though a soft crystal's error per GPa can be many times that."}, "notes": ["The remaining notes are on the crystal's structure and ground state.", "The gap in r²SCAN+rVV10 is typically 20 to 30% too narrow, by our tests."], "caution": "Some of these results are doubtful; see the notes after them.", "values": {"gap_slope_with_pressure_meV_per_GPa": -15.4, "gap_slope_with_log_volume_eV": 0.57, "least_direct_gap_slope_with_log_volume_eV": 0.57, "hydrostatic_bulk_modulus_GPa": 36.9}, "structure": {"cell": {"a": 9.083, "b": 6.815, "c": 12.329}, "sites": [["Ba", "4c", 0.0246, 0.25, 0.1734], ["Ba", "4c", 0.367, 0.25, 0.9168], ["Ti", "4c", 0.2721, 0.25, 0.5737], ["S", "4c", 0.0187, 0.25, 0.9067], ["S", "4c", 0.1927, 0.25, 0.4009], ["S", "8d", 0.1672, 0.5096, 0.6503]], "relaxed_in": "r²SCAN+rVV10", "starting_structure": "a measured one from the Crystallography Open Database"}, "ground_state": {"method": "r²SCAN+rVV10", "program": "dft", "energy_above_hull_meV_per_atom": 0, "band_gap_eV": 2.4, "magnetic_order": "none"}, "notes_on_the_results": {"notes": ["With 2% less and more volume (steps of 0.02 in ln V), and the shape and atoms relaxed, the pressure changes by +0.78 and −0.70 GPa, which is a bulk modulus of 36.9 GPa. Each 1% of volume changes a by 0.10%, b by 0.39% and c by 0.51%.", "The r²SCAN+rVV10 gap changes by −10 meV when squeezed and by +12 meV when stretched, so dE/d ln V is 0.57 eV and dE/dP is −15.4 meV per GPa.", "The gap stays direct, so the least direct gap has nearly the same slope.", "A slope of under 1 eV in the volume is within the method's error, so even its sign is unsure.", "The remaining notes are on the crystal's structure and ground state.", "Learned potentials relaxed some other structures of this formula and put them higher, and DFT didn't calculate them, so one may still be lower."]}, "run_times": {"this_property": ["r²SCAN+rVV10 relaxation in a fixed cell, 6 runs (28 atoms, 48 k-points): from 20 s (3 steps) to 38 s (4 steps) on 16 vCPUs (AMD EPYC), summing to 2.9 min.", "r²SCAN+rVV10 single point with band energies, 3 runs (28 atoms, bands at 33 k-points): from 12 s to 18 s (both of those: 18 k-points) on 16 vCPUs (AMD EPYC), summing to 46 s.", "Together these used 59 vCPU-minutes."]}}